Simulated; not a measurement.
{"formula": "HgGa4Sb4Se", "space_group": "R3m", "property": "band gap", "method": {"name": "HSE06, without phonons or spin–orbit coupling, but for the values that name the coupling", "program": "dft"}, "notes": ["The change that spin–orbit coupling makes to the gap is from HSE06 made self-consistent with it.", "The gap with the coupling is the one to compare with measurement.", "In our tests on 16 gaps under 4 eV, HSE06 with the coupling was 0.2 eV narrower than measured on average, and it can be 1 eV narrower in an ionic crystal."], "caution": "Some of these results are doubtful; see the notes after them.", "values": {"band_gap_eV": 0.55, "gap_type": "direct", "valence_top_at": "Γ", "conduction_bottom_at": "Γ", "least_direct_gap_eV": 0.55, "band_gap_with_spin_orbit_eV": 0.32, "least_direct_gap_with_spin_orbit_eV": 0.32}, "structure": {"cell": {"a": 4.317, "c": 53.014}, "sites": [["Hg", "3a", 0, 0, 0], ["Ga", "3a", 0, 0, 0.1993], ["Ga", "3a", 0, 0, 0.4], ["Ga", "3a", 0, 0, 0.5991], ["Ga", "3a", 0, 0, 0.7994], ["Sb", "3a", 0, 0, 0.1494], ["Sb", "3a", 0, 0, 0.5492], ["Sb", "3a", 0, 0, 0.7495], ["Sb", "3a", 0, 0, 0.9488], ["Se", "3a", 0, 0, 0.3544]], "relaxed_in": "r²SCAN+rVV10", "starting_structure": "a calculated one, made by putting other elements into a structure from the Materials Project or the Crystallography Open Database and relaxing it with the learned potential PET-OMat"}, "ground_state": {"method": "r²SCAN+rVV10", "program": "dft", "energy_above_hull_meV_per_atom": 27, "band_gap_eV": 0.21, "band_gap_with_spin_orbit_eV": 0.0, "magnetic_order": "none"}, "notes_on_the_results": {"notes": ["In so narrow a gap the coupling may have inverted the bands, which this calculation doesn't check."], "on_the_method": {"known_error": "In our tests on 27 semiconductors to which it gave under 1 eV, HSE06 missed the measured gap by 0.2 eV on average."}}, "run_times": {"this_property": ["HSE06 single point with band energies, 4 runs (10 atoms, bands at 3 k-points): from 89 s (49 k-points) to 1.8 min (64 k-points) on 16 vCPUs (AMD EPYC), summing to 6.5 min.", "HSE06+SOC single point (10 atoms, 49 k-points): 6.8 min on 16 vCPUs (AMD EPYC).", "HSE06+SOC single point with band energies, 2 runs (10 atoms, 49 k-points, bands at 3 k-points): 5.0 to 6.2 min each on 32 vCPUs (AMD EPYC).", "Together these used 9.5 vCPU-hours."]}}